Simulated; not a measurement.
{"case": "Ga in place of Ge or Si at the interface of Si₀.₅Ge₀.₅ on Ge(001)", "method": "The results below are calculated by density functional theory, and not measured. Each follows the name of its functional. The learned potential PET-MAD relaxed 227 starting structures. From its lowest and displacements of the best, r²SCAN in our DFT code (PAW, 500 eV, Gaussian smearing of 0.1 eV) relaxed 23 to 0.02 eV/Å on a shifted 3×3 k-mesh, and gave the listed sites' values on 7×7. The cell keeps the clean superlattice's size. HSE06, also in our DFT code, ran on the whole cell at r²SCAN's structures. Its value is its difference from r²SCAN on 3×3, added to r²SCAN's. Taking that on 2×2 instead moves the energies and shifts that are given by up to 0.01 eV. For 3 of HSE06's sites our DFT code warned that a state with a gap or unpaired electrons might lie lower, which wasn't pursued. Band edges are the bulk crystal's in the same functional, placed in the cell by the potential at its atoms. For the lower density, only each region's lowest site, and any undistorted rival of a distorted one, were relaxed again by r²SCAN in a wider cell, with spin where they had it and values on 4×4. The meshes leave a change of under about 0.03 eV between the densities unresolved. A site has spin only where a moment is given. Nothing has spin–orbit coupling.", "check_against_measurements": "Eight partition energies, of B, P and As between Si or Ge and SiGe and of Be and Zn at junctions on GaAs and InP, were compared with values worked out from measured concentrations, after scaling to the measured alloy where that differed. r²SCAN had the preferred side right in all eight and missed them by 0.05 eV (root mean square), and HSE06 by 0.07 eV, against 0.12 eV for guessing no preference. Arsenic was tested only against Ge, and the values on Si are means over two ordered alloys, of which that with 25% Ge gave P no preference. No measurement tested the segregation energies to the interface itself, the shifts, the offsets, any interstitial, any other dopant or host, or any other sort of junction.", "numerical_checks": "In 13 cases at such junctions, r²SCAN single points in VASP came within 0.02 eV of our DFT code's for one segregation energy each and any shift, and a finer k-mesh moved those by up to 0.02 eV. A longer search found no lower site for that energy. In eight more, with Li, Na, Cu, Br, Tl, Pb, Sc and Cd, r²SCAN in VASP came within 0.03 eV.", "limits": "This is one ordered interface at 0 K, with one dopant atom in each cell. It has no steps, dislocations, vacancies, clusters or second phases, which can dominate a real sample, and nothing tests whether so much of the dopant would dissolve.", "interface": "Calculated figures here are r²SCAN's, unless another method is named. The cell is a coherent (001) superlattice of 28 Å of Ge and 27 Å of Si₀.₅Ge₀.₅, in the diamond structure, at r²SCAN's lattice constant of Ge (a = 5.676 Å). The Si₀.₅Ge₀.₅ is stretched by 2.3% in the plane. The Si₀.₅Ge₀.₅ is an ordered stand-in for the random alloy, in which every atom has two Ge and two Si neighbours. In r²SCAN the clean cell has a gap of only 0.28 eV on a k-mesh through Γ, so a small shift of the bands can move charge between the layers. The atoms and the period were relaxed in r²SCAN from the ideal lattice's sites. No intermixed or stepped interface was tried, and there are no dislocations.", "definitions": "The segregation energy is that of the cell with Ga on the lowest site found at the interface, less that with it on the lowest found in one side's interior, both in place of Ge or Si. It is negative where the dopant prefers the interface, which reaches from about 3.7 Å under the boundary to 2.7 Å over it. The boundary is the height at which Ge, below, meets Si₀.₅Ge₀.₅. The energies in sites count from that lowest site at the interface. Every cell is neutral and has one dopant, so in an interior too the dopants form a sheet. Its carriers can pass to the other side, 1 to 2 nm away, so that reference isn't a bulk crystal's at a set Fermi level. The shift is the rise that the dopant gives to the bands of Si₀.₅Ge₀.₅ against those of Ge, from the electrostatic potential at each side's deep atoms, followed along its slope to the boundary. Only one of the cell's two interfaces is doped. An offset is the edge of Si₀.₅Ge₀.₅ less that of Ge. Ga was also tried as an interstitial, with DFT only where the potential put that near the lowest. Sites that replace different atoms are compared at the chemical potentials that the crystals Ge and SiGe set.", "warnings": ["The alloy is one ordered arrangement. In r²SCAN two such alloys on Si departed from a steady trend with Ge by about 0.1 eV in the conduction offset and 0.06 eV in donors' energies, so smaller values needn't have a random alloy's sign."], "dopant_density_in_1e14_per_cm2": 1.55, "segregation_energy_eV": {"from the interior of Ge": {"r2SCAN": 0.03, "HSE06": 0.04}, "from the interior of Si₀.₅Ge₀.₅": {"r2SCAN": -0.19, "HSE06": -0.19}}, "band_offset_shift_eV": {"r2SCAN": null, "HSE06": null}, "lowest_site_at_the_interface": {"relaxed_in": "r2SCAN", "place": "the third atomic layer of Ge", "sort": "in place of Ge", "height_over_the_boundary_A": -3.5, "neighbours": "4 Ge at 2.42 to 2.43 Å", "replaces_atom": 71}, "partition_energy_eV": {"inside Si₀.₅Ge₀.₅ less inside Ge": {"r2SCAN": 0.22, "HSE06": 0.23}}, "band_offsets_eV": {"r2SCAN": {"clean": {"valence": -0.09, "conduction": -0.13}}, "HSE06": {"clean": {"valence": -0.11, "conduction": -0.23}}}, "at_a_lower_density_in_r2SCAN": {"dopant_density_in_1e14_per_cm2": 0.78, "segregation_energy_eV": {"from the interior of Ge": 0.03, "from the interior of Si₀.₅Ge₀.₅": -0.16}, "band_offset_shift_eV": null, "neighbours_at_the_interface": "4 Ge at 2.43 to 2.44 Å"}, "sites": [{"relaxed_in": "r2SCAN", "place": "the interior of Ge", "sort": "in place of Ge", "height_over_the_boundary_A": -14.9, "neighbours": "4 Ge at 2.42 Å", "replaces_atom": 37, "counts_as_the_interface": false, "energy_eV": {"r2SCAN": -0.03, "HSE06": -0.04}}, {"relaxed_in": "r2SCAN", "place": "the sixth atomic layer of Ge", "sort": "in place of Ge", "height_over_the_boundary_A": -7.8, "neighbours": "4 Ge at 2.42 Å", "replaces_atom": 57, "counts_as_the_interface": false, "energy_eV": {"r2SCAN": -0.02}}, {"relaxed_in": "r2SCAN", "place": "the third atomic layer of Ge", "sort": "in place of Ge", "height_over_the_boundary_A": -3.5, "neighbours": "4 Ge at 2.42 to 2.43 Å", "replaces_atom": 71, "counts_as_the_interface": true, "energy_eV": {"r2SCAN": 0.0, "HSE06": 0.0}, "band_offset_shift_eV": {"r2SCAN": null, "HSE06": null}}, {"relaxed_in": "r2SCAN", "place": "the second atomic layer of Ge", "sort": "in place of Ge", "height_over_the_boundary_A": -2.1, "neighbours": "4 Ge at 2.43 Å", "replaces_atom": 75, "counts_as_the_interface": true, "energy_eV": {"r2SCAN": 0.01, "HSE06": 0.01}, "band_offset_shift_eV": {"r2SCAN": null, "HSE06": null}}, {"relaxed_in": "r2SCAN", "place": "the first atomic layer of Ge", "sort": "in place of Ge", "height_over_the_boundary_A": -0.7, "neighbours": "1 Si at 2.39 Å and 3 Ge at 2.43 Å", "replaces_atom": 77, "counts_as_the_interface": true, "energy_eV": {"r2SCAN": 0.06}, "band_offset_shift_eV": {"r2SCAN": null}}, {"relaxed_in": "r2SCAN", "place": "the first atomic layer of Si₀.₅Ge₀.₅", "sort": "in place of Ge", "height_over_the_boundary_A": 0.7, "neighbours": "1 Si at 2.40 Å and 3 Ge at 2.43 Å", "replaces_atom": 81, "counts_as_the_interface": true, "energy_eV": {"r2SCAN": 0.08}, "band_offset_shift_eV": {"r2SCAN": null}}, {"relaxed_in": "r2SCAN", "place": "the interior of Si₀.₅Ge₀.₅", "sort": "in place of Ge", "height_over_the_boundary_A": 13.0, "neighbours": "2 Si at 2.40 Å and 2 Ge at 2.44 Å", "replaces_atom": 117, "counts_as_the_interface": false, "energy_eV": {"r2SCAN": 0.19}}, {"relaxed_in": "r2SCAN", "place": "the interior of Si₀.₅Ge₀.₅", "sort": "in place of Si", "height_over_the_boundary_A": 13.0, "neighbours": "2 Si at 2.40 Å and 2 Ge at 2.44 Å", "replaces_atom": 119, "counts_as_the_interface": false, "energy_eV": {"r2SCAN": 0.19, "HSE06": 0.19}}], "change_in_an_electrons_potential_energy": {"about": "In r²SCAN, with the dopant on that lowest site: the median over the other atoms in slices of 4 Å, against the deep atoms of Ge.", "height_over_the_boundary_A": [-26, -22, -18, -13, -10, -6, -2, 2, 6, 10, 14, 18, 23, 26], "eV": [-0.07, -0.07, -0.06, -0.01, 0.06, 0.2, 0.26, 0.17, 0.09, 0.04, 0.0, -0.02, -0.04, -0.06]}, "why_null": ["For r²SCAN's shift, HSE06's shift, the lower density's shift and a shift in sites: the doped cell has a partly filled band or bent bands, so that the shift depends on where it's read."], "structures": {"about": "Cartesian positions in Å, both relaxed in r²SCAN. The doped one has the lowest site at the interface, and began from PET-MAD's relaxed structure. Atoms count from 1.", "cell": [[8.0271, 0.0, 0.0], [0.0, 8.0271, 0.0], [0.0, 0.0, 55.6562]], "boundary_z": 28.35, "clean": ["Ge 0.008 -0.032 0.708", "Ge 4.022 3.981 0.708", "Ge 4.005 0.029 0.694", "Ge -0.008 4.042 0.694", "Ge 2.010 0.008 2.128", "Ge 6.024 4.022 2.128", "Ge 6.017 -0.009 2.113", "Ge 2.004 4.005 2.113", "Ge 1.998 2.010 3.546", "Ge 6.011 6.024 3.546", "Ge 2.015 6.017 3.530", "Ge 6.029 2.003 3.531", "Ge 4.017 2.008 4.949", "Ge 0.003 6.022 4.949", "Ge 4.010 6.019 4.964", "Ge -0.004 2.006 4.964", "Ge 0.001 -0.003 6.376", "Ge 4.015 4.010 6.376", "Ge 4.012 0.004 6.374", "Ge -0.001 4.017 6.374", "Ge 2.007 0.002 7.794", "Ge 6.021 4.015 7.794", "Ge 6.020 -0.001 7.792", "Ge 2.006 4.013 7.792", "Ge 2.006 2.008 9.213", "Ge 6.019 6.021 9.213", "Ge 2.008 6.020 9.210", "Ge 6.022 2.007 9.210", "Ge 4.015 2.008 10.629", "Ge 0.001 6.021 10.629", "Ge 4.013 6.021 10.631", "Ge 0.000 2.008 10.631", "Ge 0.000 0.001 12.048", "Ge 4.014 4.014 12.048", "Ge 4.014 0.002 12.049", "Ge 0.001 4.015 12.049", "Ge 2.007 0.002 13.467", "Ge 6.021 4.015 13.467", "Ge 6.021 0.001 13.467", "Ge 2.008 4.015 13.467", "Ge 2.007 2.008 14.886", "Ge 6.021 6.022 14.885", "Ge 2.008 6.022 14.885", "Ge 6.021 2.008 14.885", "Ge 4.014 2.008 16.304", "Ge 0.001 6.021 16.304", "Ge 4.014 6.022 16.304", "Ge 0.001 2.009 16.304", "Ge 0.000 0.002 17.721", "Ge 4.014 4.016 17.721", "Ge 4.015 0.002 17.723", "Ge 0.001 4.015 17.724", "Ge 2.006 0.002 19.140", "Ge 6.019 4.015 19.140", "Ge 6.023 0.002 19.142", "Ge 2.009 4.016 19.142", "Ge 2.008 2.008 20.558", "Ge 6.022 6.021 20.558", "Ge 2.007 6.023 20.560", "Ge 6.021 2.010 20.560", "Ge 4.013 2.005 21.979", "Ge 0.000 6.018 21.978", "Ge 4.016 6.025 21.976", "Ge 0.002 2.012 21.976", "Ge -0.003 0.003 23.388", "Ge 4.011 4.016 23.388", "Ge 4.018 0.000 23.404", "Ge 0.004 4.013 23.403", "Ge 1.999 -0.002 24.807", "Ge 6.013 4.011 24.807", "Ge 6.030 0.005 24.822", "Ge 2.016 4.018 24.821", "Ge 2.011 2.000 26.224", "Ge 6.025 6.013 26.224", "Ge 2.005 6.030 26.239", "Ge 6.018 2.016 26.239", "Ge 4.007 1.978 27.658", "Ge -0.007 5.991 27.659", "Ge 4.023 6.053 27.644", "Ge 0.010 2.039 27.644", "Ge -0.031 0.010 29.034", "Ge 3.982 4.023 29.034", "Si 4.040 -0.006 29.048", "Si 0.026 4.007 29.048", "Ge 2.024 -0.031 30.397", "Ge 6.037 3.982 30.397", "Si 6.000 0.026 30.411", "Si 1.986 4.040 30.411", "Ge 2.036 2.024 31.762", "Ge 6.049 6.037 31.763", "Si 1.978 6.001 31.776", "Si 5.992 1.987 31.776", "Si 4.031 1.984 33.140", "Si 0.017 5.998 33.140", "Ge 3.994 6.042 33.127", "Ge -0.020 2.029 33.127", "Ge -0.025 -0.020 34.498", "Ge 3.989 3.993 34.498", "Si 4.034 0.017 34.499", "Si 0.020 4.031 34.499", "Ge 2.027 -0.025 35.862", "Ge 6.040 3.989 35.862", "Si 5.998 0.020 35.864", "Si 1.985 4.033 35.864", "Ge 2.028 2.027 37.227", "Ge 6.042 6.040 37.227", "Si 1.984 5.998 37.229", "Si 5.997 1.986 37.229", "Si 4.032 1.985 38.594", "Si 0.019 5.999 38.593", "Ge 3.991 6.041 38.592", "Ge -0.023 2.028 38.591", "Ge -0.024 -0.022 39.957", "Ge 3.990 3.991 39.958", "Si 4.032 0.019 39.957", "Si 0.019 4.033 39.957", "Ge 2.026 -0.023 41.322", "Ge 6.041 3.991 41.322", "Si 5.998 0.020 41.322", "Si 1.984 4.034 41.322", "Ge 2.027 2.028 42.687", "Ge 6.040 6.042 42.687", "Si 1.984 5.999 42.687", "Si 5.998 1.985 42.686", "Si 4.032 1.986 44.051", "Si 0.019 5.999 44.052", "Ge 3.990 6.041 44.051", "Ge -0.024 2.028 44.051", "Ge -0.023 -0.023 45.417", "Ge 3.990 3.991 45.417", "Si 4.032 0.020 45.415", "Si 0.018 4.034 45.415", "Ge 2.028 -0.022 46.781", "Ge 6.041 3.992 46.782", "Si 5.997 0.020 46.780", "Si 1.983 4.034 46.780", "Ge 2.026 2.029 48.146", "Ge 6.039 6.043 48.146", "Si 1.984 5.998 48.144", "Si 5.998 1.985 48.144", "Si 4.033 1.988 49.509", "Si 0.019 6.002 49.509", "Ge 3.988 6.038 49.511", "Ge -0.025 2.025 49.510", "Ge -0.021 -0.023 50.881", "Ge 3.993 3.990 50.882", "Si 4.030 0.021 50.868", "Si 0.016 4.034 50.868", "Ge 2.034 -0.018 52.246", "Ge 6.048 3.996 52.246", "Si 5.991 0.019 52.233", "Si 1.977 4.032 52.233", "Ge 2.022 2.038 53.612", "Ge 6.037 6.051 53.611", "Si 1.986 5.993 53.598", "Si 5.999 1.980 53.598", "Si 4.039 2.013 54.960", "Si 0.026 6.026 54.961", "Ge 3.981 6.011 54.974", "Ge -0.033 1.997 54.974"], "doped": ["Ge 0.009 -0.042 0.711", "Ge 4.022 3.971 0.712", "Ge 4.006 0.019 0.697", "Ge -0.008 4.032 0.697", "Ge 2.011 -0.003 2.133", "Ge 6.024 4.010 2.133", "Ge 6.018 -0.020 2.118", "Ge 2.004 3.994 2.118", "Ge 1.996 1.999 3.552", "Ge 6.010 6.012 3.552", "Ge 2.014 6.005 3.537", "Ge 6.027 1.992 3.536", "Ge 4.015 1.996 4.956", "Ge 0.001 6.009 4.956", "Ge 4.008 6.007 4.972", "Ge -0.005 1.993 4.972", "Ge -0.003 -0.016 6.385", "Ge 4.011 3.998 6.385", "Ge 4.008 -0.009 6.383", "Ge -0.006 4.005 6.382", "Ge 2.003 -0.011 7.805", "Ge 6.017 4.002 7.805", "Ge 6.016 -0.014 7.803", "Ge 2.002 4.000 7.802", "Ge 2.000 1.995 9.225", "Ge 6.013 6.008 9.226", "Ge 2.002 6.007 9.222", "Ge 6.016 1.994 9.224", "Ge 4.008 1.995 10.643", "Ge -0.005 6.008 10.643", "Ge 4.007 6.007 10.646", "Ge -0.006 1.995 10.646", "Ge -0.005 -0.013 12.064", "Ge 4.007 4.001 12.066", "Ge 4.006 -0.012 12.064", "Ge -0.006 4.002 12.066", "Ge 2.001 -0.012 13.486", "Ge 6.014 4.002 13.486", "Ge 6.014 -0.012 13.481", "Ge 2.001 4.002 13.487", "Ge 2.001 1.994 14.907", "Ge 6.015 6.010 14.903", "Ge 2.002 6.009 14.907", "Ge 6.015 1.992 14.903", "Ge 4.010 1.992 16.325", "Ge -0.008 6.010 16.325", "Ge 4.010 6.011 16.325", "Ge -0.007 1.993 16.325", "Ge -0.006 -0.012 17.748", "Ge 4.015 4.002 17.739", "Ge 4.011 -0.012 17.750", "Ge -0.009 4.001 17.741", "Ge 2.002 -0.012 19.168", "Ge 6.015 4.001 19.169", "Ge 6.017 -0.012 19.174", "Ge 2.004 4.002 19.147", "Ge 2.005 2.006 20.571", "Ge 6.018 6.006 20.593", "Ge 2.004 5.996 20.573", "Ge 6.017 1.998 20.594", "Ge 3.998 1.982 22.004", "Ge 0.008 6.015 22.004", "Ge 4.000 6.023 22.002", "Ge 0.010 1.988 22.002", "Ge -0.031 -0.011 23.419", "Ge 4.020 4.003 23.409", "Ge 4.041 -0.013 23.435", "Ge -0.010 4.001 23.424", "Ge 1.997 -0.014 24.778", "Ge 6.010 4.000 24.860", "Ga 6.027 -0.006 24.836", "Ge 2.013 4.006 24.833", "Ge 2.010 1.976 26.227", "Ge 6.026 6.028 26.216", "Ge 2.005 6.029 26.241", "Ge 6.019 1.978 26.232", "Ge 4.016 1.978 27.655", "Ge -0.017 5.969 27.655", "Ge 4.033 6.031 27.642", "Ge -0.001 2.040 27.643", "Ge -0.031 -0.002 29.021", "Ge 3.968 4.012 29.041", "Si 4.038 -0.016 29.037", "Si 0.037 3.997 29.055", "Ge 2.022 -0.041 30.388", "Ge 6.036 3.973 30.389", "Si 6.000 0.017 30.400", "Si 1.985 4.031 30.424", "Ge 2.035 2.010 31.762", "Ge 6.048 6.029 31.754", "Si 1.977 5.997 31.776", "Si 5.991 1.977 31.768", "Si 4.032 1.973 33.136", "Si 0.015 5.991 33.136", "Ge 3.995 6.035 33.123", "Ge -0.022 2.018 33.123", "Ge -0.027 -0.029 34.496", "Ge 3.989 3.985 34.491", "Si 4.035 0.008 34.498", "Si 0.019 4.022 34.494", "Ge 2.026 -0.033 35.858", "Ge 6.039 3.981 35.857", "Si 5.998 0.012 35.864", "Si 1.985 4.025 35.859", "Ge 2.028 2.018 37.223", "Ge 6.041 6.031 37.224", "Si 1.984 5.990 37.225", "Si 5.997 1.978 37.227", "Si 4.032 1.977 38.591", "Si 0.019 5.990 38.591", "Ge 3.990 6.032 38.589", "Ge -0.022 2.020 38.589", "Ge -0.024 -0.031 39.954", "Ge 3.990 3.983 39.955", "Si 4.032 0.011 39.955", "Si 0.020 4.024 39.955", "Ge 2.027 -0.031 41.320", "Ge 6.041 3.982 41.320", "Si 5.998 0.011 41.320", "Si 1.985 4.025 41.321", "Ge 2.027 2.019 42.685", "Ge 6.041 6.033 42.685", "Si 1.985 5.991 42.685", "Si 5.998 1.977 42.685", "Si 4.033 1.977 44.050", "Si 0.019 5.991 44.050", "Ge 3.990 6.033 44.050", "Ge -0.023 2.019 44.050", "Ge -0.023 -0.031 45.416", "Ge 3.991 3.982 45.416", "Si 4.033 0.011 45.414", "Si 0.019 4.025 45.414", "Ge 2.028 -0.031 46.781", "Ge 6.042 3.983 46.781", "Si 5.998 0.011 46.779", "Si 1.984 4.025 46.779", "Ge 2.027 2.020 48.146", "Ge 6.040 6.034 48.146", "Si 1.985 5.990 48.144", "Si 5.999 1.976 48.144", "Si 4.034 1.979 49.509", "Si 0.020 5.993 49.509", "Ge 3.990 6.030 49.511", "Ge -0.024 2.016 49.511", "Ge -0.019 -0.032 50.882", "Ge 3.994 3.981 50.882", "Si 4.031 0.012 50.869", "Si 0.017 4.025 50.869", "Ge 2.036 -0.028 52.247", "Ge 6.049 3.986 52.247", "Si 5.992 0.009 52.234", "Si 1.978 4.023 52.234", "Ge 2.024 2.028 53.613", "Ge 6.037 6.041 53.613", "Si 1.987 5.983 53.600", "Si 6.000 1.970 53.600", "Si 4.040 2.003 54.963", "Si 0.027 6.016 54.963", "Ge 3.982 6.000 54.977", "Ge -0.031 1.987 54.977"]}, "run_times": ["r²SCAN relaxation in our DFT code, 24 runs (160 atoms): 175 to 545 s each on 16 vCPUs (AMD EPYC).", "search of the dopant's sites with the learned potential PET-MAD (160 atoms): 367 s on 16 vCPUs (AMD EPYC).", "r²SCAN single point in our DFT code, 12 runs (2 to 160 atoms): 6 to 185 s each on 16 vCPUs (AMD EPYC).", "r²SCAN single point in our DFT code, 17 runs (160 atoms): 163 to 617 s each on 32 vCPUs (AMD EPYC).", "HSE06 single point in our DFT code, 5 runs (160 atoms): 321 to 555 s each on 60 vCPUs (AMD EPYC, Intel Xeon).", "HSE06 single point in our DFT code, 5 runs (160 atoms): 104 to 148 s each on 32 vCPUs (AMD EPYC).", "HSE06 single point in our DFT code, 2 runs (2 to 8 atoms): 15 to 19 s each on 16 vCPUs (AMD EPYC).", "r²SCAN relaxation in our DFT code, 4 runs (320 atoms): 155 to 346 s each on 32 vCPUs (AMD EPYC).", "r²SCAN single point in our DFT code, 4 runs (320 atoms): 485 to 978 s each on 60 vCPUs (AMD EPYC, Intel Xeon).", "r²SCAN band edges of a bulk crystal in our DFT code, 4 runs (2 to 8 atoms): 4 to 16 s each on 16 vCPUs (AMD EPYC).", "HSE06 band edges of a bulk crystal in our DFT code, 2 runs (2 to 8 atoms): 6 to 23 s each on 16 vCPUs (AMD EPYC)."]}